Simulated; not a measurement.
{"formula": "SrLa2MgRu", "space_group": "P4/mmm", "property": "plasma frequency and Fermi velocity", "method": {"name": "r²SCAN", "program": "The DFT code and BoltzTraP2 26.3.1", "known_error": "In our tests on 28 metals, its plasma frequencies missed the measured ones by 13% in the median and were mostly too high, most of all in the magnets Fe and FeSn, at 1.7 and 2.6 times the measured."}, "notes": ["BoltzTraP2 interpolated the bands from 128 irreducible k-points. The sums over the Fermi surface are at 300 K, without spin–orbit coupling. The plasma frequency is Drude's, unscreened. All electrons are taken to have one mean free path λ, which isn't calculated. Correlations that make electrons heavier are left out."], "structure": {"cell": {"a": 5.436, "c": 5.626}, "sites": [["Sr", "1a", 0, 0, 0], ["La", "2e", 0, 0.5, 0.5], ["Mg", "1c", 0.5, 0.5, 0], ["Ru", "1d", 0.5, 0.5, 0.5]], "relaxed_in": "r²SCAN", "starting_structure": "a calculated one from the Alexandria database"}, "values": {"plasma_frequency_eV": 2.61, "rms_fermi_velocity_1e5_m_per_s": 3.78, "resistivity_times_mean_free_path_1e-16_ohm_m2": 29.6, "lowest_plasma_frequency_eV": 2.61, "highest_plasma_frequency_eV": 2.62, "resistivity_times_mean_free_path_along_best_axis_1e-16_ohm_m2": 27.5, "resistivity_times_mean_free_path_along_worst_axis_1e-16_ohm_m2": 30.7}, "ground_state": {"method": "r²SCAN", "program": "dft", "energy_above_hull_meV_per_atom": 78, "magnetic_order": "none"}, "notes_on_the_results": {"notes": ["The plasma frequency is 2.61 eV in the ab plane and 2.62 along c, with a root mean square of 2.61. On their own k-mesh, these sums have 0.61 states per eV and atom at the Fermi level.", "The resistivity times λ is 30.7 × 10⁻¹⁶ Ω m² in the ab plane and 27.5 along c, with a harmonic mean of 29.6."]}, "run_times": {"this_property": ["r²SCAN single point with band energies, 2 runs (5 atoms, 250 k-points): 13 s (bands at 58 k-points) and 18 s (bands at 128 k-points) on 4 vCPUs (AMD EPYC).", "r²SCAN single point with band energies (5 atoms, 250 k-points, bands at 320 k-points): 9 s on 16 vCPUs (AMD EPYC).", "BoltzTraP2, band interpolation and Boltzmann transport, 2 runs (5 atoms, 7 bands): 4 s (58 irreducible k-points) and 5 s (128 irreducible k-points) on 4 vCPUs (AMD EPYC).", "Together these used 5.1 vCPU-minutes."]}}